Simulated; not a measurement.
{"formula": "TlCu2NbS4", "space_group": "Ama2", "property": "refractive index and optical absorption", "method": {"name": "r²SCAN by independent particles, moved to HSE06's gap, without excitons, local fields, phonons or spin–orbit coupling", "program": "dft", "known_error": "In our tests on 54 crystals with direct gaps over 1.2 eV, it missed the refractive index measured below the gap by 3% on average, while Abbe numbers were about a quarter too high, and absorption near the edge was often only half the measured."}, "notes": ["If p, d or f levels of Tl form a band edge, spin–orbit coupling mixes them, which can brighten a weak or forbidden transition, though not one that parity forbids, and can shrink the spread between polarisations.", "The onsets share the error of HSE06's gap. In our tests on 56 compounds of Tl, Pb or Bi, HSE06 without spin–orbit coupling missed the measured gap by 0.5 eV on average, and was usually too wide.", "Coordinates of k are in the reciprocal axes of the conventional cell.", "The remaining notes are on the crystal's structure and ground state.", "r²SCAN puts Cu's and Ag's filled d levels too high, so such a compound's gap is typically 0.6 to 1.1 eV too narrow, and can close.", "With spin–orbit coupling a gap in r²SCAN is usually too narrow, so it needn't be nearer the real one than the gap without."], "caution": "Some of these results are doubtful; see the notes after them.", "values": {"refractive_index_at_long_wavelengths": 2.57, "electronic_permittivity": 6.63, "refractive_index_at_589_nm": 2.82, "refractive_index_at_589_nm_by_polarisation": {"along a": 2.76, "along b": 2.78, "along c": 2.91}, "birefringence_at_long_wavelengths": 0.135, "birefringence_at_589_nm": 0.159, "abbe_number": null, "onset_of_direct_absorption_at_1_per_μm_eV": 2.68, "onset_above_band_gap_eV": 0.18, "onset_of_direct_absorption_at_10_per_μm_eV": 3.08, "direct_absorption_at_589_nm_per_μm": 0, "efficiency_of_an_ideal_solar_cell_0.5_μm_thick_by_direct_absorption_percent": 8.9}, "structure": {"cell": {"a": 7.394, "b": 18.354, "c": 5.517}, "sites": [["Tl", "4b", 0.25, 0.1814, 0], ["Cu", "4a", 0, 0, 0.2321], ["Cu", "4b", 0.25, 0.3948, 0.2132], ["Nb", "4b", 0.25, 0.388, 0.713], ["S", "4b", 0.25, 0.2908, 0.4541], ["S", "4b", 0.25, 0.4933, 0.477], ["S", "8c", 0.0009, 0.1055, 0.4594]], "relaxed_in": "r²SCAN", "starting_structure": "a guess, made by putting other elements into another crystal's structure, and relaxing or resizing it with learned potentials"}, "ground_state": {"method": "r²SCAN", "program": "dft", "energy_above_hull_meV_per_atom": 0, "magnetic_order": "none"}, "notes_on_the_results": {"notes": ["Every transition is moved up by 0.73 eV, which makes the least direct gap 2.54 eV, as in HSE06. The band gap in HSE06 is 2.50 eV, and without phonons nothing is absorbed between the two.", "The transition across r²SCAN's least direct gap, at the zone-boundary point k = (0, 0.5, 0.5), is weak: its Kane energy 2|p|²/m is 0.07 eV, as a mean over polarisations (0.20 along a, 0.00 along b and 0.00 along c). The first transition at that point whose mean Kane energy is 1 eV or more lies 1.66 eV higher.", "Some polarisation reaches 1 per μm at 2.60 eV, and at 2.75 eV all of them do, a spread of 0.14 eV. By axis, it is first reached at 2.60 eV along a, 2.69 eV along b and 2.75 eV along c.", "Up to 10 eV, the mean ε₂, smoothed by 0.1 eV, has peaks of 9.1 at 4.2 eV and 7.1 at 6.8 eV.", "The mean index rises by 0.2760 from 656 to 486 nm, for an Abbe number of 6.6, which doesn't count, since the crystal absorbs at or near those wavelengths.", "Sunlight (AM1.5G) offers 6.1 mA/cm² above the band gap of 2.50 eV, of which a film 500 nm thick on a mirror, with no reflection at its front, absorbs 4.4. With only the radiative loss of a perfect absorber with that gap, a film's efficiency would be 8.9%.", "Spin–orbit coupling, which is left out, narrows the least direct gap by 0.20 eV, and may move the onsets by as much."]}, "run_times": {"this_property": ["HSE06 single point with band energies (16 atoms, 36 k-points, bands at 3 k-points): 20 s on 16 vCPUs (AMD EPYC).", "r²SCAN single point with independent-particle optics (16 atoms, 48 k-points, 168 bands, k·p interpolation between the k-points): 2.2 min on 4 vCPUs (Intel Xeon).", "r²SCAN single point with independent-particle optics (16 atoms, 48 k-points, 1 k-point for the optics, 38 empty bands): 55 s on 4 vCPUs (Intel Xeon).", "Together these used 18 vCPU-minutes."]}}